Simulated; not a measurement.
{"formula": "Ba3RhIn", "space_group": "C2/m", "property": "plasma frequency and Fermi velocity", "method": {"name": "r²SCAN", "program": "The DFT code and BoltzTraP2 26.3.1", "known_error": "In our tests on 28 metals, its plasma frequencies missed the measured ones by 13% in the median and were mostly too high, most of all in the magnets Fe and FeSn, at 1.7 and 2.6 times the measured."}, "notes": ["BoltzTraP2 interpolated the bands from 3572 irreducible k-points. The sums over the Fermi surface are at 300 K, without spin–orbit coupling. The plasma frequency is Drude's, unscreened. All electrons are taken to have one mean free path λ, which isn't calculated. Correlations that make electrons heavier are left out."], "structure": {"cell": {"a": 13.895, "b": 6.202, "c": 9.622, "beta": 108.16}, "sites": [["Ba", "4i", 0.0885, 0, 0.2181], ["Ba", "4i", 0.175, 0, 0.6526], ["Ba", "4i", 0.3702, 0, 0.0979], ["Rh", "4i", 0.1399, 0, 0.9408], ["In", "4i", 0.4127, 0, 0.5477]], "relaxed_in": "r²SCAN", "starting_structure": "a calculated one from the Alexandria database"}, "values": {"plasma_frequency_eV": 1.35, "rms_fermi_velocity_1e5_m_per_s": 2.42, "resistivity_times_mean_free_path_1e-16_ohm_m2": 70.1, "lowest_plasma_frequency_eV": 1.19, "highest_plasma_frequency_eV": 1.43, "resistivity_times_mean_free_path_along_best_axis_1e-16_ohm_m2": 63.2, "resistivity_times_mean_free_path_along_worst_axis_1e-16_ohm_m2": 85.5}, "ground_state": {"method": "r²SCAN", "program": "dft", "energy_above_hull_meV_per_atom": 39, "magnetic_order": "none"}, "notes_on_the_results": {"notes": ["The plasma frequency is 1.43 eV along b, 1.42 at 15° from [101] and 1.19 at 6° from [10−1], with a root mean square of 1.35. On their own k-mesh, these sums have 0.47 states per eV and atom at the Fermi level.", "The resistivity times λ is 63.2 × 10⁻¹⁶ Ω m² at 13° from [101], 65.6 along b and 85.5 at 9° from [10−1], with a harmonic mean of 70.1."]}, "run_times": {"this_property": ["r²SCAN single point with band energies, 10 runs (10 atoms, 120 k-points): from 15 s (bands at 57 k-points) to 75 s (bands at 1,786 k-points) on 16 vCPUs (AMD EPYC), summing to 6.0 min.", "BoltzTraP2, band interpolation and Boltzmann transport, 4 runs (10 atoms, 5 bands): from 2 s (57 irreducible k-points) to 5 s (1,171 irreducible k-points) on 4 vCPUs (Intel Xeon), summing to 11 s.", "BoltzTraP2, band interpolation and Boltzmann transport (10 atoms, 5 bands, 3,572 irreducible k-points): 28 s on 32 vCPUs (AMD EPYC).", "Together these used 1.9 vCPU-hours."]}}